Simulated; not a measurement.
{"formula": "VSb", "space_group": "Pnma", "property": "orbital make-up of the electronic states", "method": {"name": "r²SCAN, with Löwdin's projections of the states", "program": "our DFT code", "known_error": "In our tests on 61 crystals, our DFT code and VASP agreed within 0.05 eV on a centre and 1 point on a share nine times in ten, but another choice of orbitals often changes a share by 10 to 60% of itself, and typically moves a centre by 0.1 eV, or by 0.3 for an early metal's d and 0.7 for a metal's p."}, "notes": ["Our DFT code projects the states on free atoms' orbitals, made orthogonal by Löwdin's method, and our own script averages over energy, so counts and shares are approximate.", "A shell's centre is the mean energy of the middle 80% of its filled states, over all its element's atoms, and its marks are the means around their 10% and 90% points. Its count includes its share of the bonds, so a formally empty shell has one too.", "Energies are from the valence-band top, and states are counted down to −17 eV. A shell may have gaps between its marks, so its centre is a mean and needn't be a level. Weight in a distant band can pull a mark far out, and the centre too.", "The shares of the highest filled and the lowest empty state are means over any states that are degenerate with them. Those within 0.3 eV can differ, since a flatter band nearby can outweigh that state.", "The rest of the states lies in shells that aren't named, such as most elements' outer s, or in no orbital, as between the atoms. Most metals' empty p shells aren't projected on, so their neighbours' counts and shares take in part of that weight.", "These states are calculated without spin–orbit coupling, which would split Sb 5p.", "The remaining notes are on the crystal's structure and ground state.", "r²SCAN can choose the wrong magnetic order, or give one to a crystal that really has none."], "caution": "The crystal's structure or ground state is in some doubt; see the notes after the results.", "structure": {"cell": {"a": 6.14, "b": 3.879, "c": 6.935}, "sites": [["V", "4c", 0.0034, 0.25, 0.204], ["Sb", "4c", 0.2042, 0.25, 0.5776]], "relaxed_in": "r²SCAN", "starting_structure": "a calculated one from the Open Quantum Materials Database"}, "values": {"filled_shells": {"V 3d": {"electrons_per_atom": 3.9, "centre_eV": -1.36, "lower_mark_eV": -3.6, "upper_mark_eV": -0.3}, "Sb 5s": {"electrons_per_atom": 1.6, "centre_eV": -9.5, "lower_mark_eV": -10.9, "upper_mark_eV": -6.8}, "Sb 5p": {"electrons_per_atom": 3.7, "centre_eV": -2.89, "lower_mark_eV": -5.1, "upper_mark_eV": -1.2}}, "shares_within_0.3_eV_of_the_valence_band_top_percent": {"V 3d": 82, "Sb 5p": 15, "the rest": 2}, "shares_within_0.3_eV_of_the_conduction_band_bottom_percent": {"V 3d": 78, "Sb 5p": 17, "Sb 5s": 2, "the rest": 3}, "shares_of_the_highest_filled_state_percent": {"V 3d": 84, "Sb 5p": 14, "the rest": 2}, "shares_of_the_lowest_empty_state_percent": {"V 3d": 80, "Sb 5p": 17, "Sb 5s": 2, "the rest": 2}}, "ground_state": {"method": "r²SCAN", "program": "our DFT code", "energy_above_hull_meV_per_atom": 10, "magnetic_order": "antiferromagnetic"}, "notes_on_the_results": {"notes": ["The remaining notes are on the crystal's structure and ground state.", "The crystal lies 10 meV per atom above another structure of this formula, one from the Materials Project in space group Cmcm.", "In its magnetic order, a distortion strains the crystal by up to 0.6% and shifts atoms by up to 0.04 Å, which is averaged out in the structure that is given.", "Without a U, the gap in r²SCAN of a compound with moments on an open d shell can be several times too narrow."]}, "run_times": {"this_property": ["Our DFT code, r²SCAN single point with density of states (16 atoms, 5×5×5 k-mesh, 576-point k-mesh for the density of states, spin-polarised): 62 s on 16 vCPUs (AMD EPYC)."]}}